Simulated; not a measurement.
{"formula": "Rb2Co2PaO6", "space_group": "Cm", "property": "magnetic ground state among collinear orders", "method": {"name": "r²SCAN+U (U = 2.3 eV on Co)", "program": "dft", "known_error": "On oxides and halides with a U in our tests, it told rightly whether a magnet has a net moment or is an antiferromagnet in 158 of 184, missed measured ordered moments by 0.3 μB on average, and gave an order to 10 of 11 that really have none."}, "notes": ["The moments are spins alone, and a site's is that within a sphere whose radius is about 0.4 of its atom's shortest bond.", "A label such as Co1 counts that element's sites, in the structure's order.", "The values with spin–orbit coupling rest on a further run, with no atom moved and the spins started along c. All the others leave it out.", "Few compounds of Pa have been made, so a missing competing phase is likelier than usual.", "In our tests on oxides, the gap in r²SCAN with a U missed measured ones by 0.5 eV on average, and was about as often too wide as too narrow.", "With a U, an order of the d orbitals can distort a crystal far more than it really does."], "caution": "Some of these results are doubtful; see the notes after them.", "structure": {"cell": {"a": 10.704, "b": 6.071, "c": 6.997, "beta": 121.76}, "sites": [["Rb", "2a", 0, 0, 0], ["Rb", "2a", 0.4309, 0, 0.2841], ["Co", "2a", 0.6219, 0, 0.8751], ["Co", "2a", 0.8046, 0, 0.4021], ["Pa", "2a", 0.2201, 0, 0.6515], ["O", "2a", 0.4536, 0, 0.8785], ["O", "2a", 0.9743, 0, 0.4142], ["O", "4b", 0.2125, 0.2463, 0.8559], ["O", "4b", 0.2276, 0.248, 0.4192]], "relaxed_in": "r²SCAN+U (U = 2.3 eV on Co)", "starting_structure": "a calculated one from the Alexandria database"}, "values": {"magnetic_order": "ferrimagnetic", "kind_of_order_is_decided_in_this_method": true, "net_moment_μB_per_formula_unit": 1.0, "magnetisation_T": 0.06, "site_moments_μB": {"Co1": -2.37, "Co2": 2.72, "O1": -0.1, "O2": 0.26, "O4": 0.26, "O3": -0.06}, "with_spin_orbit": {"sizes_of_spin_moments_μB": {"Co": {"from": 2.36, "to": 2.72}, "O": {"from": 0.06, "to": 0.26}}, "net_spin_moment_μB_per_formula_unit": 0.99}, "without_it_on_the_same_k_points": {"sizes_of_spin_moments_μB": {"Co": {"from": 2.37, "to": 2.72}, "O": {"from": 0.06, "to": 0.26}}, "net_spin_moment_μB_per_formula_unit": 1.0}, "list_of_orders": [{"order": "the ground state's order (spins opposed in all of the Co1–Co2 pairs at 3.12 Å, all at 4.44 Å and all at 4.69 Å)", "energy_meV_per_magnetic_atom": -18.3}, {"order": "spins opposed in all of the Co1–Co2 pairs at 3.12 Å, half at 4.44 Å and all at 4.69 Å", "energy_meV_per_magnetic_atom": -16.7}, {"order": "spins opposed in all of the Co1–Co2 pairs at 3.12 Å, all at 4.44 Å and none at 4.69 Å", "energy_meV_per_magnetic_atom": -16.0}, {"order": "spins opposed in none of the Co1–Co2 pairs at 3.12 Å, all at 4.44 Å and all at 4.69 Å", "energy_meV_per_magnetic_atom": -15.2}, {"order": "parallel spins", "energy_meV_per_magnetic_atom": 0}]}, "ground_state": {"method": "r²SCAN+U", "program": "dft", "energy_above_hull_meV_per_atom": 110}, "notes_on_the_results": {"notes": ["By their coarse meshes of k-points, the list's energies can be several meV off.", "The crystal's relaxation began in space group C2/m with 11 atoms in the primitive cell, and didn't keep that symmetry.", "Spins are opposed in all of the Co1–Co2 pairs at 3.14 Å and in all at 4.46 Å.", "This is the lowest state found from 15 collinear starts. The list's distances and energies, per Co, are from rougher runs with fewer k-points, on the structure relaxed from parallel spins. With the two compared states relaxed and with the full k-points, this state lies 18.6 meV per Co below parallel spins. The list leaves out further states, from −13.7 up.", "The electrons with a U may settle in several states, and this is the lowest that a search found in this cell. The orbitals with a U have less symmetry than the starting structure, and the atoms were free to follow. A run that starts from free atoms' orbitals, with high parallel spins, ends instead in a metal. That lies 5 meV per atom above the lowest state that a search of the orbitals finds, with both on a starting guess that a learned potential had relaxed and DFT hadn't."]}}